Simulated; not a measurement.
{"formula": "C7H14ClNO2", "space_group": "P2_1/m", "property": "orbital make-up of the electronic states", "method": {"name": "r²SCAN+rVV10, with Löwdin's projections of the states", "program": "our DFT code", "known_error": "In our tests on 61 crystals, our DFT code and VASP agreed within 0.05 eV on a centre and 1 point on a share nine times in ten, but another choice of orbitals often changes a share by 10 to 60% of itself, and typically moves a centre by 0.1 eV, or by 0.3 for an early metal's d and 0.7 for a metal's p."}, "notes": ["Our DFT code projects the states on free atoms' orbitals, made orthogonal by Löwdin's method, and our own script averages over energy, so counts and shares are approximate.", "A shell's centre is the mean energy of the middle 80% of its filled states, over all its element's atoms, and its marks are the means around their 10% and 90% points. Its count includes its share of the bonds, so a formally empty shell has one too.", "What a shell has below the lowest energy that is counted, as in the 2s bands of N, O and F, is left out, so its count can be short.", "Energies are from the valence-band top, and states are counted down to −12 eV. A shell may have gaps between its marks, so its centre is a mean and needn't be a level. Weight in a distant band can pull a mark far out, and the centre too.", "The shares of the highest filled and the lowest empty state are means over any states that are degenerate with them. Those within 0.3 eV can differ, since a flatter band nearby can outweigh that state.", "The rest of the states lies in shells that aren't named, such as most elements' outer s, or in no orbital, as between the atoms.", "The remaining notes are on the crystal's structure and ground state.", "In a crystal of molecules, the gap in r²SCAN+rVV10 was typically 35 to 45% narrower than by G₀W₀ in our tests."], "structure": {"cell": {"a": 7.083, "b": 6.286, "c": 9.316, "beta": 95.53}, "sites": [["C", "2e", 0.0688, 0.25, 0.171], ["C", "2e", 0.6205, 0.25, 0.4567], ["C", "2e", 0.7173, 0.25, 0.3175], ["C", "4f", 0.0532, 0.5507, 0.8263], ["C", "4f", 0.1631, 0.5487, 0.6935], ["H", "2e", 0.1725, 0.25, 0.2665], ["H", "2e", 0.1473, 0.25, 0.0755], ["H", "2e", 0.6096, 0.25, 0.096], ["H", "2e", 0.6797, 0.25, 0.6611], ["H", "4f", 0.0357, 0.591, 0.1746], ["H", "4f", 0.063, 0.5435, 0.5969], ["H", "4f", 0.1505, 0.5421, 0.9251], ["H", "4f", 0.2549, 0.0904, 0.6912], ["H", "4f", 0.4775, 0.1156, 0.2011], ["O", "2e", 0.4494, 0.25, 0.4593], ["O", "2e", 0.7459, 0.25, 0.5712], ["N", "2e", 0.5601, 0.25, 0.197], ["Cl", "2e", 0.5815, 0.25, 0.8569]], "relaxed_in": "r²SCAN+rVV10", "starting_structure": "a measured one from the Crystallography Open Database"}, "values": {"filled_shells": {"C 2p": {"electrons_per_atom": 2.8, "centre_eV": -3.87, "lower_mark_eV": -8.3, "upper_mark_eV": -1.1}, "H 1s": {"electrons_per_atom": 0.6, "centre_eV": -4.54, "lower_mark_eV": -9.0, "upper_mark_eV": -1.2}, "O 2p": {"electrons_per_atom": 4.7, "centre_eV": -3.4, "lower_mark_eV": -7.7, "upper_mark_eV": -0.3}, "N 2p": {"electrons_per_atom": 3.9, "centre_eV": -7.23, "lower_mark_eV": -8.8, "upper_mark_eV": -4.0}, "Cl 3p": {"electrons_per_atom": 5.7, "centre_eV": -0.5, "lower_mark_eV": -1.3, "upper_mark_eV": -0.1}}, "shares_within_0.3_eV_of_the_valence_band_top_percent": {"Cl 3p": 47, "O 2p": 29, "C 2p": 18, "H 1s": 4, "N 2p": 1, "the rest": 2}, "shares_within_0.3_eV_of_the_conduction_band_bottom_percent": {"C 2p": 56, "O 2p": 34, "H 1s": 1, "the rest": 8}, "shares_of_the_highest_filled_state_percent": {"O 2p": 48, "C 2p": 25, "Cl 3p": 20, "H 1s": 4, "the rest": 2}, "shares_of_the_lowest_empty_state_percent": {"C 2p": 58, "O 2p": 34, "the rest": 7}}, "ground_state": {"method": "r²SCAN+rVV10", "program": "our DFT code", "energy_above_hull_meV_per_atom": 93, "magnetic_order": "none"}, "notes_on_the_results": {"notes": ["The remaining notes are on the crystal's structure and ground state.", "Its volume ends 6% smaller than in the measured structure from which it began. The calculation leaves out thermal and zero-point expansion."]}, "run_times": {"this_property": ["Our DFT code, r²SCAN+rVV10 single point with density of states (50 atoms, 48 k-points, 432-point k-mesh for the density of states): 50 s on 16 vCPUs (AMD EPYC)."]}}